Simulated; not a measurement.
{"formula": "RhIrZnIn", "space_group": "F-43m", "property": "Mössbauer parameters", "of": {"nucleus": "193Ir"}, "method": {"name": "r²SCAN", "program": "dft", "known_error": "In our tests its isomer shifts missed 7 measured ones by 0.12 mm/s on average, of a range of 2.5, but none was in an alloy."}, "notes": ["The parameters are for atoms at rest. They are calculated with harder PAW data than usual. Velocities are for the γ ray of 73 keV.", "The isomer shift is against Ir metal, from the density at the nucleus by a straight line that is fitted to the measured shifts of 7 sites. So few sites make the known error itself unsure, and five of them are complex ions, which we calculated in salts of our own choice.", "The values leave out spin–orbit coupling."], "values": {"sites": {"Ir": {"isomer_shift_mm_per_s": -1.4, "quadrupole_splitting_mm_per_s": 0}}}, "structure": {"cell": {"a": 6.221}, "sites": [["Rh", "4a", 0, 0, 0], ["Ir", "4b", 0.5, 0.5, 0.5], ["Zn", "4c", 0.25, 0.25, 0.25], ["In", "4d", 0.75, 0.75, 0.75]], "relaxed_in": "r²SCAN", "starting_structure": "a calculated one from the Alexandria database"}, "ground_state": {"method": "r²SCAN", "program": "dft", "energy_above_hull_meV_per_atom": 35, "magnetic_order": "none"}, "notes_on_the_results": {"notes": ["By Löwdin's projections, Ir's d orbitals hold 8.37 electrons. These counts move charge from anions to cations, so they compare only between sites with like neighbours, and to about 0.03 electron."]}, "run_times": {"this_property": ["r²SCAN single point with electric field gradients, 2 runs (4 atoms, 800 eV cutoff): 51 s (19×19×19 k-mesh) and 1.7 min (26×26×26 k-mesh) on 4 vCPUs (AMD EPYC).", "r²SCAN single point (4 atoms, 15×15×15 k-mesh): 15 s on 4 vCPUs (AMD EPYC).", "Together these used 11 vCPU-minutes."]}}